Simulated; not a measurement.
{"step": "C2H5* → CH3* + CH2*", "face": "NbSi₂(10-12)", "about": "Part of a network of reactions for the thermal atomic layer deposition of NbSi2 on itself. The slab was cut from the crystal at rev-vdW-DF2's lattice (a = 4.810, c = 6.607 Å), and is 7.6 Å thick, with its lowest 52% of atoms held and Si outermost. In rev-vdW-DF2 it had the lowest surface energy, by only 1 to 3%, of 24 endings of 6 low-index faces that aren't polar, each in its smallest cell, at chemical potentials midway between those of the film's equilibria with its two neighbouring solids. In rev-vdW-DF2's tests of this slab with Cl, CO and an adatom, a finer k-mesh than the energies' moved an energy of adsorption by up to 0.006 eV (0.5%), a wider cell (where the site was the same) by 0.01 eV (1.0%), and more held layers by 0.03 eV (2.5%), where the percentages are of those energies' mean size.", "method": "Plane-wave PAW DFT in our DFT code. rev-vdW-DF2 made the structures and vibrations, from starts that learned potentials proposed, and r²SCAN+rVV10, optB88-vdW and RPBE are single points on those structures. optB88-vdW is close kin to rev-vdW-DF2, so their agreement shows little, and RPBE has no dispersion, so it binds large fragments too weakly. A star marks what is adsorbed. Each fragment is alone in its cell on a clean face, where a film that grows is crowded and rough. Energies are electronic, with no zero-point energy unless they say so. The slab is Nb27Si60, with its lowest 45 atoms held, in a cell of 1.53 nm² by 25 Å, with a dipole correction. Its k-mesh is 2×2 shifted for structures and 3×3 shifted for energies, which are extrapolated from a Gaussian smearing of 0.2 eV. Each energy had a search for lower electronic states. rev-vdW-DF2's also tested for a magnet, and the other methods have spin only where it found one. Wavenumbers are with the slab held still, so by the reduced mass the stretch of a bond to one of its atoms is too low, by up to about half where that atom is much the lighter. Reactants and products are each at their lowest found, and apart, from runs that aren't among those timed here. Atoms count as bonded within 1.22 times the sum of their covalent radii plus 0.1 Å, and hollows of different stacking aren't told apart.", "search": "The learned potential PET-MAD began 18 scans and 40 guesses with the bonds half made, and refined the lowest, which it also tried at 24 other places. Another learned potential climbed from 32 copies of the lowest tops. DFT tried 4 of the lowest paths, and a lower one may exist. Moves between sites and conformers are taken to be faster than the step. One calculator jumped between all these structures, which is the likely cause of any warning on its trajectory's energy.", "known_errors": ["Against 15 barriers of small molecules on Ru, Rh, Ir and NiAl, derived from measurements (three are those of functionals that match molecular beams, one of them RPBE), the mean absolute error was 0.41 eV (46% of the mean size) in rev-vdW-DF2, 0.50 (55%) in r²SCAN+rVV10, 0.35 (39%) in optB88-vdW and 0.16 (18%) in RPBE. On average rev-vdW-DF2 put the 7 from the gas 0.56 eV (77%) too low, the 5 splittings on the surface 0.29 eV (31%) too low and the 3 recombinations 0.28 eV (22%) too high. In rev-vdW-DF2, 29 differences between them of over 0.2 eV (0.87 on average) were 58% off, and 86% had the right sign. So rev-vdW-DF2 missed our pass mark (0.2 eV and 25%, with differences under 50% off and 85% right in sign). RPBE met it. Trends between faces are barely tested. No measured case had a halogen, a precursor or a large ligand, or was on Mo or a silicide.", "A random 162 steps were searched again on PET-MAD alone, about three times as hard and from another seed. In rev-vdW-DF2 its top was over 0.1 eV lower (about 14% of a typical barrier) in 24, and that much higher in 11. Only 10 of the lower ones were converged saddles that lead to the products, and those were at most 0.5 eV lower.", "As a test of the program alone, VASP made r²SCAN+rVV10 single points on the same structures for 1099 steps of smaller fragments without spin. Its barriers differed from our DFT code's by a mean 0.004 eV (0.6% of their mean size), and by at most 0.03."], "outcome": "The top is a saddle that was converged on DFT's forces, with a negative curvature along its mode. DFT relaxations from its two sides gave the structures before and after it. Those could stop at 0.05 eV/Å, so either may be a shelf and no true minimum.", "top_above_the_reactants_eV": {"rev-vdW-DF2": 1.89, "r²SCAN+rVV10": 1.89, "optB88-vdW": 1.87, "RPBE": 1.98, "range": "0.11 eV, 6% of their mean size (0.02 eV without RPBE)"}, "reaction_energy_eV": {"rev-vdW-DF2": -0.17, "r²SCAN+rVV10": -0.28, "optB88-vdW": -0.14, "RPBE": 0.01, "range": "0.29 eV, 193% of their mean size (0.14 eV without RPBE)", "signs": "too near zero to tell"}, "rates": {"about": "By transition-state theory, at kT/h over the highest in free energy of the top and the two sides, with no tunnelling, diffusion or count of equivalent paths. Where two fragments meet, a constant is per site, and is to be multiplied by both coverages. The adsorbate's atoms vibrate harmonically on a rigid slab, with imaginary modes and those under 50 cm⁻¹ raised to that, which understates the entropy of what is loosely bound.", "°C": [200, 300, 400], "forward": {"rev-vdW-DF2_zero_point_change_to_the_top_eV": -0.11, "rev-vdW-DF2_prefactor_over_the_top_at_300_°C_per_s": "6.8e+12", "log10_rate_constant_per_s": {"rev-vdW-DF2": [-6.2, -2.8, -0.4], "r²SCAN+rVV10": [-6.2, -2.8, -0.4], "optB88-vdW": [-6.1, -2.7, -0.3], "RPBE": [-7.2, -3.6, -1.1], "range": [1.1, 0.9, 0.8], "range_without_RPBE": [0.1, 0.1, 0.1]}}, "backward": {"rev-vdW-DF2_zero_point_change_to_the_top_eV": 0.0, "rev-vdW-DF2_prefactor_over_the_top_at_300_°C_per_s": "2.2e+13", "log10_rate_constant_per_s": {"rev-vdW-DF2": [-8.6, -4.7, -2.0], "r²SCAN+rVV10": [-9.8, -5.7, -2.9], "optB88-vdW": [-8.2, -4.4, -1.7], "RPBE": [-7.7, -3.9, -1.3], "range": [2.1, 1.8, 1.6], "range_without_RPBE": [1.6, 1.3, 1.2]}}}, "in_rev-vdW-DF2": {"apart": {"C2H5*": "C to 1 Nb and 1 Si; H to 1 Nb", "CH2*": "C to 1 Nb and 2 Si; H to 1 Nb", "CH3*": "C to 1 Nb and 1 Si; H to 1 Nb"}, "along_the_path": {"before": {"eV_against_the_top_on_the_structures_mesh": -1.85, "parting_C1–C4_Å": 1.53, "bonded": "C to 1 Nb and 1 Si; H to 1 Nb"}, "top": {"eV_against_the_top_on_the_structures_mesh": 0.0, "parting_C1–C4_Å": 2.16, "bonded": "C to 1 Nb and 1 Si; C to 1 Nb"}, "after": {"eV_against_the_top_on_the_structures_mesh": -0.63, "parting_C1–C4_Å": 2.77, "bonded": "C to 1 Nb and 1 Si; C to 1 Nb"}}, "at_the_top": {"bonds_to_the_slab_Å": {"C1–Si(s)": [1.91], "C1–Nb(s)": [2.38], "C4–Nb(s)": [2.51]}, "own_bonds_Å": {"C1–H2": 1.09, "C1–H3": 1.1, "C4–H5": 1.09, "C4–H6": 1.09, "C4–H7": 1.11}, "bader_charge_e": -0.9, "bader_charges_e": {"C1": -0.86, "H2": 0.06, "H3": 0.05, "C4": -0.23, "H5": 0.03, "H6": 0.02, "H7": 0.03}, "work_function_eV": {"clean": 4.98, "with_it": 4.6}, "d_band_centre_of_the_bonded_atoms_when_clean_eV": 0.64, "largest_move_of_a_slab_atom_Å": 0.84, "wavenumbers_cm-1": "600i 122 138 214 255 308 432 576 645 741 885 976 1114 1312 1363 1395 2861 2996 3029 3072 3095", "structure_Å": "C1 0.00 0.00 1.34; H2 0.14 -0.81 2.06; H3 -0.39 0.90 1.83; C4 2.09 0.40 1.72; H5 1.82 1.21 2.41; H6 2.21 -0.55 2.24; H7 3.03 0.64 1.20; Nb(s) 1.23 0.52 -0.63; Si(s) -1.18 -0.70 0.01"}}, "notes_on_the_results": {"doubts": ["The top moves an atom of the slab by 0.84 Å, so it doesn't simply lie on the face as that was cut."]}, "run_times": ["a search for a fragment's poses with the learned potential PET-MAD (94 atoms): 132 s on 16 vCPUs (AMD EPYC).", "a search for a step's saddles with the learned potential PET-MAD (94 atoms): 1,575 s on 16 vCPUs (Intel Xeon).", "rev-vdW-DF2 search for a saddle and its ends in our DFT code, with the learned potential PET-MAD choosing the steps, 2 runs (94 atoms): 906 to 2,281 s each on 16 vCPUs (Intel Xeon).", "rev-vdW-DF2 relaxation of a slab in our DFT code (87 atoms): 33 s on 16 vCPUs (AMD EPYC).", "rev-vdW-DF2 single point on a slab in our DFT code, with a search for lower electronic states, 3 runs (87 to 94 atoms): 16 to 289 s each on 16 vCPUs (AMD EPYC, Intel Xeon).", "r²SCAN+rVV10 single point on a slab in our DFT code, with a search for lower electronic states, 2 runs (87 to 94 atoms): 89 to 346 s each on 16 vCPUs (AMD EPYC, Intel Xeon).", "optB88-vdW single point on a slab in our DFT code, with a search for lower electronic states, 2 runs (87 to 94 atoms): 48 to 57 s each on 16 vCPUs (AMD EPYC).", "RPBE single point on a slab in our DFT code, with a search for lower electronic states, 2 runs (87 to 94 atoms): 24 to 36 s each on 16 vCPUs (AMD EPYC).", "searches for saddles and their ends with a learned potential, and not DFT (94 atoms): 8 s on one shared H100.", "rev-vdW-DF2 force constants of an adsorbate by finite differences in our DFT code, 2 runs (94 atoms): 569 to 1,994 s each on 16 vCPUs (Intel Xeon)."]}